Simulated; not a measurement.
{"formula": "Li3Ca2PtO6", "space_group": "C2/m", "property": "magnetic ordering temperature, exchange couplings and magnons", "method": {"name": "r²SCAN linear response, with a classical Monte Carlo", "program": "The DFT code and UppASD 6.0.2"}, "notes": ["These values belong to the calculated collinear order, which may well not be the real one, and another order would have others.", "The spins are turned slightly, with all the electrons free to relax, and the energy is mapped on E = −Σ J e·e over pairs of unit vectors, so a positive J favours parallel spins.", "The Curie–Weiss temperature is much rougher than an ordering temperature, and can have the wrong sign where couplings compete.", "A coupling's neighbours are the number of such pairs that an atom of its first site has, on average.", "An element's sites are numbered as they come in the structure.", "The values leave out spin–orbit coupling.", "The remaining notes are on the crystal's structure and ground state.", "The ground state's two gaps alone don't show whether spin–orbit coupling has inverted the bands.", "Without a U, r²SCAN can turn an insulating oxide or halide with moments into a metal.", "The magnetic orders were compared without spin–orbit coupling, which is strong on Pt, and can change which is lowest.", "r²SCAN can give a metal moments that are too large, or that the real one lacks, and can choose the wrong order."], "caution": "Some of these results are doubtful; see the notes after them.", "values": {"curie_temperature_K": 29, "mean_field_temperature_K": 37, "curie_weiss_temperature_K": 37, "model_keeps_the_order": true, "magnon_bandwidth_meV": 33, "spin_wave_stiffness_meV_Å2": 107, "exchange_stiffness_pJ_per_m": 0.32, "mean_spins_with_what_they_induce_μB": {"Pt": 1.0}, "chief_couplings": [{"pair": "Pt–Pt", "distance_Å": 5.21, "neighbours": 2, "J_meV": 1.92}, {"pair": "Pt–Pt", "distance_Å": 5.46, "neighbours": 2, "J_meV": 0.56}, {"pair": "Pt–Pt", "distance_Å": 5.67, "neighbours": 4, "J_meV": 0.66}, {"pair": "Pt–Pt", "distance_Å": 6.28, "neighbours": 2, "J_meV": 0.6}, {"pair": "Pt–Pt", "distance_Å": 7.11, "neighbours": 4, "J_meV": -0.06}, {"pair": "Pt–Pt", "distance_Å": 8.64, "neighbours": 2, "J_meV": 0.18}, {"pair": "Pt–Pt", "distance_Å": 10.43, "neighbours": 2, "J_meV": 0.17}]}, "structure": {"cell": {"a": 5.463, "b": 9.943, "c": 5.214, "beta": 107.98}, "sites": [["Li", "2a", 0, 0, 0], ["Li", "4g", 0, 0.377, 0], ["Ca", "4h", 0, 0.1685, 0.5], ["Pt", "2d", 0, 0.5, 0.5], ["O", "4i", 0.265, 0, 0.7391], ["O", "8j", 0.2094, 0.3577, 0.741]], "relaxed_in": "r²SCAN", "starting_structure": "a calculated one from the Alexandria database"}, "ground_state": {"method": "r²SCAN", "program": "dft", "energy_above_hull_meV_per_atom": 39, "magnetic_order": "ferromagnetic", "kind_of_order_is_decided_in_this_method": false}, "notes_on_the_results": {"notes": ["An oxide or a halide without a gap is often a false metal, whose couplings can be far from the real crystal's.", "In this calculation it is a metal. The moment on O2 (0.11 μB) counts as induced, and not as a spin. Induced moments are by Hirshfeld's partitioning.", "All of one atom's couplings add up to: Pt +9.53 meV. The model fades them out between 12 and 24 Å, and each sum is of the faded ones, though the chief couplings are given whole.", "In the model this order is stable against every small turn, so no spiral, canting or other order lies lower.", "Moments this small change their size as they turn, which the model leaves out, so the temperatures may be wrong by a factor of two or more.", "The magnons are from linear spin-wave theory without anisotropy. Their stiffness is the geometric mean of three principal values that run from 70 to 170 meV Å². The higher magnons would be broadened by the electrons' spin flips. The model holds these small moments at a fixed size, so its magnons may be far off.", "The response is on a k-mesh of 648 points, with a smearing of 0.1 eV. The DFT code warned that this smearing is too wide for a gap on that mesh, so the couplings may be far from those at 0 K.", "A metal's distant couplings converge slowly. In our test on 142 metals of up to 16 atoms, by the force theorem, a k-mesh 1.5 times as fine, with the couplings faded out by 36 Å, changed the mean-field temperature by a median 1%. It changed those stiffnesses and magnon speeds that we would give as values by a median 3%, and one in ten by over 14%, and it reversed the order's stability against small turns in 9 of the metals.", "The remaining notes are on the crystal's structure and ground state.", "The magnetic order is undecided, since the lowest states are too close to rank with confidence.", "Spin–orbit coupling takes the ground state's largest spin moment from 0.36 to 0.18 μB."]}, "run_times": {"this_property": ["r²SCAN single point (12 atoms, 5×5×5 k-mesh, spin-polarised, light settings): 15 s on 4 vCPUs (Intel Xeon).", "r²SCAN single point with exchange couplings (12 atoms, 648 k-points, spin-polarised): 16 min on 8 vCPUs (Intel Xeon).", "UppASD, classical Heisenberg Monte Carlo temperature scan with the model's ground state and spin waves (1 spin and 207 couplings per cell, supercells of some thousands of spins): 1.9 min on 2 vCPUs (AMD EPYC).", "Together these used 2.2 vCPU-hours."]}}